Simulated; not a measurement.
{"what": "The passage of one Cd atom through monolayer 1T-HfSe₂ with one Se vacancy in the upper face.", "series": ["Metals through monolayer 1T-HfSe₂ with one Se vacancy in the upper face (the metal changes)", "Cd through openings in monolayer 1T-HfSe₂ (the opening changes)", "Cd through sheets with one chalcogen vacancy in the upper face (the sheet changes)"], "method": "Plane-wave PAW DFT in our DFT code, with a smooth cutoff about 450 eV, Gaussian smearing of 0.01 eV, a dipole correction and a search for lower electronic states at each minimum and top. Structures, and every value that names no other method, are from r²SCAN+rVV10 on Γ alone, at its own lattice constant. The values of HSE06+rVV10, rev-vdW-DF2, RPBE are single points at those structures, and not their own minima or saddles. HSE06's rVV10 has our DFT code's own fitted damping. RPBE has no dispersion. Each value under energies includes the change that r²SCAN+rVV10 gave on a Γ-centred 3×3 k-mesh. The periodic cell is neutral, with one guest, and the sheet free-standing, with no substrate, metal film or field. Energies are static, with no zero-point or thermal terms, and with collinear spin and no spin–orbit coupling.", "search": "The learned potential PET-MAD-S 1.6 proposed the structures: it dropped the atom on up to ten spots of each face (or of one, where they're alike) and put it at 16 random places in the sheet, all within 2.8 Å of the defect's middle, and relaxed 15 ways through, of which 1 had its minima relaxed in DFT. The minima and tops given here were then relaxed in r²SCAN+rVV10, with every atom free and the cell fixed, the tops by a climbing elastic band. The atom was also dropped into the widest channel in r²SCAN+rVV10 itself. The path is the lowest over all those hops, which may be joined through copies by symmetry. Hops that looked far lower than the highest weren't climbed. No path was tried on which the atom stays behind in place of one of the sheet's, so a lower route may exist.", "lab_check": "The barriers are unchecked, as we found no measured one for a metal's passage through a known opening. Against related measurements, mostly on supported sheets or bulk crystals, r²SCAN+rVV10 missed two of our marks. Taking a top under the free atom's energy plus 0.3 eV as passable, it gave 4 of 5 reported outcomes (3 of them inferred with DFT's help), but not the only one that was blocked, Au at bilayer silica. For K on graphene it gave a binding 46% (0.46 eV) stronger, and a height just over 7% lower, than those on graphite, against marks of 25% and 7%. It met our marks on 6 bond lengths in graphene's holes (1.2% off on average; 4 are EXAFS fits of N-doped carbon powders) and on adatoms' sites and magnetism (5 of 6 right, but not Co's site).", "known_errors": "The search can miss a lower path or minimum. A second one, with other random starts and twice the effort, moved 5 of 58 random cases' barriers by over 0.1 eV: one down by 0.4 eV (53%), and four up by 8 to 14%. Another learned potential led DFT to a barrier over 0.1 eV lower in 2 of 27 (by 4 to 5%), and to such a deeper minimum in 1 of 28 (by 7% of its binding). Cells about twice as large moved 10 barriers by 0.05 eV on average (1.5% of their mean, but 45% of the smallest), and their binding energies by up to 7%, though the cases that depend most on the k-mesh weren't among them. In 4 cases VASP, on the same structures, differed by up to 0.02 eV in the barrier (at most 8%) and up to 0.13 eV in the binding energy (29% of that one).", "definitions": "A minimum counts if the guest has pulled none of the sheet's atoms from its place and lies within 3.6 Å of the defect's axis, or else only where no other was found. A landing is the lowest such one that an atom dropped from that side relaxed into, which can lie within the sheet, or at which the proposed paths stopped at over 2.1 Å from the middle on that side, if the way from there has the same top. A barrier is the path's top over that landing, so it leaves out the energy to get away again afterwards. The binding energy is the free atom's and the empty sheet's, less that of the deepest minimum that counts, which needn't lie on the path. A height is over the sheet's middle plane, as that lies about the atom. The solid metal is hcp Cd.", "empty_sheet": {"cell": "Hf16Se31", "unstrained_lattice_constant_A": 3.755, "faces_are_alike": false, "widest_straight_channel_radius_to_the_nuclei_A": 2.09, "cell_moment_muB": {"r²SCAN+rVV10": 0.0, "HSE06+rVV10": 0.0, "rev-vdW-DF2": 0.0, "RPBE": 0.0}, "highest_filled_and_lowest_empty_level_from_the_upper_vacuum_eV": {"r²SCAN+rVV10": [-4.99, -4.84], "HSE06+rVV10": [-5.04, -4.71]}, "about": "This is the lowest form that was found from starts near the plain cut. One whose atoms have hopped to other sites could be lower.", "largest_move_as_the_opening_relaxed_A": 0.43}, "free_atom_moment_muB": {"r²SCAN+rVV10": 0.0, "HSE06+rVV10": 0.0, "rev-vdW-DF2": 0.0, "RPBE": 0.0}, "outcome": "In r²SCAN+rVV10 the cell's moment is 0 μB at the upper landing and 2 at the top, so the barrier assumes that the spin changes freely on the way.", "energies": {"barrier_from_above_eV": {"r²SCAN+rVV10": 2.85, "HSE06+rVV10": 2.88, "rev-vdW-DF2": 2.92, "RPBE": 2.88}, "barrier_from_below_eV": {"r²SCAN+rVV10": 1.76, "HSE06+rVV10": 1.76, "rev-vdW-DF2": 2.04, "RPBE": 2.31}, "binding_energy_eV": {"r²SCAN+rVV10": 1.32, "HSE06+rVV10": 1.36, "rev-vdW-DF2": 1.05, "RPBE": 0.46}, "top_over_the_free_atom_eV": {"r²SCAN+rVV10": 1.53, "HSE06+rVV10": 1.52, "rev-vdW-DF2": 1.87, "RPBE": 2.42}, "deepest_minimum_over_the_solid_metal_eV": {"r²SCAN+rVV10": 0.01}, "top_over_the_solid_metal_eV": {"r²SCAN+rVV10": 2.86}, "deepest_minimum_over_an_adatom_on_the_perfect_sheet_eV": {"r²SCAN+rVV10": -1.06, "HSE06+rVV10": -1.1, "rev-vdW-DF2": -0.87, "RPBE": -0.62}, "top_over_an_adatom_on_the_perfect_sheet_eV": {"r²SCAN+rVV10": 1.79, "HSE06+rVV10": 1.78, "rev-vdW-DF2": 2.05, "RPBE": 2.26}}, "agreement": {"barrier_from_above": "The 4 functionals span 0.07 eV (2% of r²SCAN+rVV10's value), and agree on the sign.", "binding_energy": "The 4 functionals span 0.90 eV (68% of r²SCAN+rVV10's value), and agree on the sign.", "top_over_the_free_atom": "The 4 functionals span 0.90 eV (59% of r²SCAN+rVV10's value), and agree on the sign."}, "rates": {"about": "log₁₀ of the passages a second of an atom at the upper landing, by Arrhenius's law with an assumed, and not calculated, attempt frequency of 10¹³ per second. It leaves out getting away on the far side, and the atom's leaving by easier ways.", "at_100_C": {"r²SCAN+rVV10": -25.5, "HSE06+rVV10": -25.9, "rev-vdW-DF2": -26.4, "RPBE": -25.9, "spread_in_decades": 0.9}, "at_400_C": {"r²SCAN+rVV10": -8.3, "HSE06+rVV10": -8.6, "rev-vdW-DF2": -8.9, "RPBE": -8.6, "spread_in_decades": 0.5}}, "landing_from_above": {"height_A": 1.83, "nearest_neighbours_A": {"Hf": [3.13, 3.13, 3.13]}, "guest_hirshfeld_moment_muB": 0.0, "guest_bader_charge_e": 0.09, "largest_move_of_a_sheet_atom_A": 0.1, "cell_moment_muB": {"r²SCAN+rVV10": 0.0, "HSE06+rVV10": 0.0, "rev-vdW-DF2": 0.0, "RPBE": 0.0}, "highest_filled_and_lowest_empty_level_from_the_upper_vacuum_eV": {"r²SCAN+rVV10": [-4.78, -4.67], "HSE06+rVV10": [-4.81, -4.54]}}, "landing_from_below": {"height_A": -4.36, "nearest_neighbours_A": {"Se": [3.61, 3.61, 3.61]}, "guest_hirshfeld_moment_muB": 0.0, "guest_bader_charge_e": 0.06, "largest_move_of_a_sheet_atom_A": 0.02, "cell_moment_muB": {"r²SCAN+rVV10": 0.0, "HSE06+rVV10": 0.0, "rev-vdW-DF2": 0.0, "RPBE": 0.0}, "highest_filled_and_lowest_empty_level_from_the_upper_vacuum_eV": {"r²SCAN+rVV10": [-4.99, -4.84], "HSE06+rVV10": [-5.03, -4.72]}}, "top_of_the_path": {"height_A": -1.62, "nearest_neighbours_A": {"Se": [2.51, 2.53, 2.6], "Hf": [2.86, 2.89, 2.95]}, "guest_hirshfeld_moment_muB": 0.04, "guest_bader_charge_e": 0.05, "sheet_bonds_opened": ["Hf–Se from 2.64 to 3.62 Å"], "largest_move_of_a_sheet_atom_A": 0.87, "cell_moment_muB": {"r²SCAN+rVV10": 2.0, "HSE06+rVV10": 2.0, "rev-vdW-DF2": 2.0, "RPBE": 2.0}, "about_the_moments": "On the finer k-mesh r²SCAN+rVV10 gives the cell 0.0 μB, so these moments, and the splitting of any levels, come partly from the coarser one.", "highest_filled_and_lowest_empty_level_from_the_upper_vacuum_eV": {"r²SCAN+rVV10": [-5.02, -4.9], "HSE06+rVV10": [-5.06, -4.78]}, "energy_of_bending_the_sheet_alone_eV": 2.28}, "path": {"about": "From above to below, in r²SCAN+rVV10, without the finer mesh. Energies count from the landing from above, and the images' include the smearing's entropy.", "steps": [{"minimum_eV": 0.0, "height_A": 1.83, "nearest_neighbours_A": {"Hf": [3.13, 3.13, 3.13]}}, {"hop": "climbed", "top_eV": 2.99, "images_height_A": [1.83, 1.43, 0.78, -0.19, -0.94, -1.62, -2.61, -3.3, -4.36], "images_eV": [0.0, 0.41, 1.68, 2.78, 2.9, 2.99, 2.66, 1.65, 1.2], "images_cell_moment_muB": [0.0, 0.0, 0.0, 0.0, 2.0, 2.0, 2.0, 2.0, 0.0]}, {"minimum_eV": 1.2, "height_A": -4.36, "nearest_neighbours_A": {"Se": [3.61, 3.61, 3.61]}}], "crosses_this_far_from_the_axis_A": 0.3}, "structures": {"about": "Cartesian positions in Å, from r²SCAN+rVV10, of the guest and of 24 of the sheet's atoms about its way.", "cell": [[15.019, 0.0, 0.0], [-7.51, 13.007, 0.0], [0.0, 0.0, 17.0]], "empty": ["Hf -2.17 1.26 -0.26", "Se -1.81 -1.05 -1.49", "Se -1.87 3.17 1.50", "Se -3.93 2.27 -1.70", "Hf 0.00 -2.51 -0.26", "Se 1.81 -3.20 1.50", "Se 0.00 -4.53 -1.70", "Hf 2.18 1.26 -0.26", "Se 3.68 0.04 1.50", "Se 1.81 -1.05 -1.49", "Hf 0.00 4.35 0.00", "Se 1.87 3.17 1.50", "Se 0.00 2.10 -1.49", "Se -1.89 5.42 -1.53", "Hf 3.77 -2.18 0.00", "Se 3.75 -4.35 -1.53", "Hf 5.71 1.07 0.06", "Se 5.64 -1.08 -1.53", "Hf 3.78 4.41 0.06", "Se 3.93 2.27 -1.70", "Se 1.89 5.42 -1.53", "Se -3.68 0.04 1.50", "Hf -3.77 -2.18 0.00", "Se -1.81 -3.20 1.50"], "landing_from_above": ["Cd 0.00 0.00 1.73", "Hf -2.09 1.21 -0.26", "Se -1.86 -1.07 -1.58", "Se -1.84 3.15 1.51", "Se -3.90 2.25 -1.66", "Hf 0.00 -2.41 -0.26", "Se 1.81 -3.17 1.51", "Se 0.00 -4.51 -1.66", "Hf 2.09 1.21 -0.27", "Se 3.65 0.02 1.51", "Se 1.86 -1.07 -1.58", "Hf 0.00 4.36 -0.04", "Se 1.84 3.15 1.51", "Se 0.00 2.15 -1.58", "Se -1.90 5.42 -1.53", "Hf 3.78 -2.18 -0.04", "Se 3.74 -4.36 -1.53", "Hf 5.69 1.07 0.07", "Se 5.65 -1.06 -1.54", "Hf 3.77 4.39 0.07", "Se 3.91 2.25 -1.66", "Se 1.90 5.42 -1.54", "Se -3.65 0.02 1.51", "Hf -3.78 -2.18 -0.04", "Se -1.81 -3.17 1.51"], "landing_from_below": ["Cd 0.00 0.00 -4.43", "Hf -2.17 1.25 -0.24", "Se -1.81 -1.04 -1.48", "Se -1.87 3.17 1.51", "Se -3.92 2.26 -1.70", "Hf 0.00 -2.51 -0.24", "Se 1.81 -3.21 1.51", "Se 0.00 -4.52 -1.70", "Hf 2.17 1.25 -0.24", "Se 3.69 0.04 1.51", "Se 1.81 -1.04 -1.48", "Hf 0.00 4.35 0.00", "Se 1.87 3.17 1.51", "Se 0.00 2.09 -1.48", "Se -1.89 5.42 -1.54", "Hf 3.77 -2.18 0.00", "Se 3.75 -4.34 -1.54", "Hf 5.71 1.07 0.06", "Se 5.64 -1.08 -1.54", "Hf 3.78 4.41 0.06", "Se 3.92 2.26 -1.70", "Se 1.89 5.42 -1.54", "Se -3.69 0.04 1.51", "Hf -3.77 -2.18 0.00", "Se -1.81 -3.21 1.51"], "top_of_the_path": ["Cd 0.11 0.16 -1.82", "Hf -2.12 1.24 -0.34", "Se -2.09 -1.20 -1.82", "Se -1.83 3.14 1.41", "Se -3.98 2.30 -1.68", "Hf 0.02 -2.34 -0.24", "Se 1.79 -3.13 1.51", "Se 0.01 -4.45 -1.63", "Hf 2.20 1.03 -0.05", "Se 3.73 -0.04 1.63", "Se 2.21 -1.26 -1.77", "Hf -0.04 4.38 -0.16", "Se 1.76 3.11 1.42", "Se -0.35 2.61 -2.09", "Se -1.99 5.52 -1.54", "Hf 3.88 -2.26 0.06", "Se 3.77 -4.38 -1.48", "Hf 5.75 1.08 0.10", "Se 5.70 -1.08 -1.46", "Hf 3.76 4.34 0.06", "Se 3.86 2.17 -1.58", "Se 1.94 5.45 -1.55", "Se -3.60 0.04 1.46", "Hf -3.79 -2.18 -0.01", "Se -1.77 -3.14 1.48"]}, "run_times": ["relaxation with r²SCAN+rVV10 in our DFT code (3 atoms): 8 s on 8 vCPUs (AMD EPYC).", "starting structures, relaxed by the learned potential PET-MAD-S 1.6 (47 atoms): 27 s on 4 vCPUs (AMD EPYC).", "r²SCAN+rVV10 relaxations in our DFT code, with searches for lower electronic states, 21 runs (47 to 48 atoms): 92 to 626 s each on 16 vCPUs (AMD EPYC, Intel Xeon).", "a search for resting places and paths, by the learned potential PET-MAD-S 1.6 (48 atoms): 469 s on 8 vCPUs (AMD EPYC).", "r²SCAN+rVV10 climbing elastic band in our DFT code, with a search for lower electronic states at its top (48 atoms): 2,612 s on 16 vCPUs (AMD EPYC).", "single points in our DFT code, with searches for lower electronic states, by r²SCAN+rVV10, rev-vdW-DF2, RPBE, 5 runs (1 to 48 atoms): 18 to 2,290 s each on 16 vCPUs (AMD EPYC, Intel Xeon).", "HSE06+rVV10 single point in our DFT code, started from r²SCAN+rVV10's, with searches for lower electronic states, 3 runs (48 atoms): 55 to 57 s each on one H100.", "single points in our DFT code, with searches for lower electronic states, by r²SCAN+rVV10 (47 atoms): 700 s on 16 vCPUs (AMD EPYC).", "HSE06+rVV10 single point in our DFT code, started from r²SCAN+rVV10's, with searches for lower electronic states, 2 runs (1 to 47 atoms): 13 to 49 s each on one H200.", "r²SCAN+rVV10 relaxation of the solid metal in our DFT code (2 atoms): 8 s on 8 vCPUs (AMD EPYC)."]}